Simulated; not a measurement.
{"property": "adsorption energy", "adsorbate": "SiH3(NMe2)", "adsorbate_name": "(dimethylamino)silane", "adsorbate_formula": "C2H9NSi", "surface": "TiN(111), with a full layer of O in the places of the next N", "series": ["Adsorption of the dimethylaminosilanes on TiN(111), with a full layer of O in the places of the next N, changing the number of amino groups", "Adsorption of the monoaminosilanes on TiN(111), with a full layer of O in the places of the next N, changing the amino group", "Adsorption of SiH3(NMe2) on TiN(111), changing how the surface is ended"], "definition": "The energy of the slab with one adsorbate, less those of the relaxed clean slab and the free adsorbate, so that a negative one means binding. It has no zero-point, thermal or spin–orbit term.", "method": "Plane-wave PAW DFT, with a dipole correction and Gaussian smearing of 0.2 eV, extrapolated to none. r²SCAN+rVV10 relaxed the slabs at a cutoff of 570 eV with a shifted 2×2 mesh, and their energies are single points with a shifted 3×3 mesh. rev-vdW-DF2 and vdW-DF2 each relaxed the lowest structure and its references again, with no search of its own (so a looser form may be lower in it) and with the slab scaled to its own lattice, at 510 eV (570 for vdW-DF2). The free adsorbate is in a box, at Γ with 0.01 eV of smearing, relaxed from a conformer that the learned potential OrbMol chose. The DFT code's cutoffs are the middle of a smooth edge, and its single points have its search for lower electronic states. The slab's runs have no spin.", "slab": "The slab was cut from the bulk crystal, with 7 atomic layers, of which 4 are Ti. The lowest 3 are held at the bulk's places. A held layer of O covers its back. Its cell has 48 Ti, 36 N and 24 O, and one adsorbate on one side, which is 1.08 per nm².", "search": "The learned potential PET-MAD with D3 and another learned potential proposed poses from 240 starts and 48 further moves. DFT took a few steps in 10 trials, and went on to relax 4. The search was for the whole molecule, and didn't look for its reactions, whose products may lie much lower. Starts were put in contact, so a barrier may lie between the gas and a structure here.", "known_errors": "This sort of face wasn't checked against measurements. On others r²SCAN+rVV10 mostly bound small adsorbates too strongly, with mean errors of 23% for atoms, radicals and CO on bare metals, 31% for other molecules there and 41% on bare conducting compounds. Against the RPA on its own structures, on Cu, Ru, Mo and TiN, r²SCAN+rVV10 bound molecules more strongly by 0.42 eV on average (44%, in 38 cases), and atoms and radicals by 0.45 eV (12%, in 17). rev-vdW-DF2 did so by 21% and 13%. In 70 random cases, two searches that were at least as thorough as this one differed by over 0.05 eV in five (by up to 1.2 eV, or about 50%), and in a sixth only one of them found a minimum with the molecule whole. So a lower structure is missed in a few per cent or more. In 25 cases, 1.3 to 2 times the area moved the energy by 0.02 eV on average (1%), and 0.19 at most. On ten metallic faces two more held layers moved CO's and O's energies by 0.06 eV on average (2%), and by 0.13 at most.", "notes": ["The full, ordered layer is an idealised ending."], "adsorption_energy_eV": {"r²SCAN+rVV10": -0.97, "rev-vdW-DF2": -0.85, "vdW-DF2": -1.37}, "agreement": "The 3 functionals agree on the sign. They span 0.52 eV, or 54% of r²SCAN+rVV10's value.", "in_r²SCAN+rVV10": {"geometry": {"about": "A bond here is a distance within 0.4 Å of the sum of two covalent radii, or 0.3 Å with H.", "binding": "Its N is bonded to 1 Ti of the surface. Within the slab 3 Ti–N bonds opened.", "bonds_to_the_surface": {"adsorbate N (which had bonds to 2 C and 1 Si) to surface Ti (which had 3 N and 3 O among its neighbours)": {"ang": [2.12], "bond_index_ICOBI": [0.49]}}, "height_of_its_lowest_N_over_the_outermost_O_ang": 2.39, "its_most_changed_bonds_free_and_adsorbed_ang": {"Si–N": [[1.717, 1.808]], "C–N": [[1.45, 1.49], [1.45, 1.49]], "Si–H": [[1.483, 1.473], [1.483, 1.473], [1.496, 1.487]]}, "angles_free_and_adsorbed_deg": {"at its bonded N": [[112.9, 120.3, 120.3], [110.3, 110.7, 110.7]]}, "largest_move_in_the_slab_but_for_H_ang": {"Ti": 1.23}, "shortest_distance_to_its_periodic_images_ang": 6.19}, "parts_of_the_energy_eV": {"straining_the_slab": 1.35, "straining_the_adsorbate": 0.21, "between_its_periodic_images_without_the_slab": 0.0, "joining_the_two_in_those_shapes": -2.53}, "rVV10's_term_within_the_whole_eV": -0.34, "bader_charges_e": {"net_on_the_adsorbate's_atoms": 0.2, "at_its_closest_bonds_before_and_after": {"adsorbate N (which had bonds to 2 C and 1 Si)": [-1.54, -1.48], "surface Ti (which had 3 N and 3 O among its neighbours)": [2.09, 2.16]}}, "dipole_of_the_free_adsorbate_debye": 1.03, "work_function_clean_and_covered_eV": [5.64, 3.42], "d_band_centre_of_the_clean_site_from_the_fermi_level_eV": {"Ti": 0.69}, "structure": {"about": "In Å, from the slab's nearest atom, with z along the outward normal.", "cell_ang": [[10.347, 0.0, 0.0], [-5.174, 8.961, 0.0], [0.0, 0.0, 30.0]], "adsorbate": ["Si 0.88 -1.49 2.74", "H 2.27 -1.42 2.28", "H 0.13 -2.68 2.28", "H 0.80 -1.37 4.22", "C -1.41 -0.03 2.57", "N 0.02 -0.03 2.12", "C 0.70 1.21 2.57", "H -1.91 0.84 2.15", "H -1.45 0.02 3.66", "H -1.90 -0.93 2.22", "H 0.18 2.08 2.16", "H 0.69 1.27 3.66", "H 1.73 1.22 2.21"], "nearest_atoms_of_the_slab": ["Ti 0.00 0.00 0.00", "O -0.90 1.56 -0.16", "O -0.90 -1.56 -0.17", "O 1.80 0.00 -0.17", "O -3.45 0.00 -0.29", "O 1.72 -2.99 -0.29", "O 1.73 2.99 -0.29", "O 4.32 -1.50 -0.30", "O -0.87 -4.50 -0.30", "Ti -2.58 1.47 -1.33", "O -0.87 4.49 -0.30", "Ti 0.02 2.97 -1.33", "O -3.46 3.00 -0.30", "O -3.46 -3.00 -0.30", "Ti 2.57 -1.50 -1.33", "Ti 0.02 -2.97 -1.33", "O 4.32 1.49 -0.30", "Ti 2.57 1.50 -1.33", "Ti -2.58 -1.47 -1.33", "N 0.88 -1.52 -2.50", "N 0.88 1.52 -2.49", "N -1.75 0.00 -2.49"]}}, "as_the_other_functionals_relaxed_it": {"rev-vdW-DF2": {"lattice_longer_by_percent": 0.1, "bond_from_its_N_to_Ti_ang": 2.14}, "vdW-DF2": {"lattice_longer_by_percent": 2.5, "bond_from_its_N_to_Ti_ang": 2.17}}, "orbital_levels_from_the_vacuum_eV": {"about": "An empty level within 1.2 eV of the vacuum is left out.", "r²SCAN+rVV10": {"free_adsorbate": {"highest_filled": -5.36}}}, "runs_below": "They are those on the slab with its adsorbate, and any that ran out of memory. The references' had like inputs, and are left out with their warnings. The first steps were stopped after six on purpose, which the DFT code can call a failure.", "run_times": ["relaxations with a learned potential, and not DFT (121 atoms): 29 s on one shared H100.", "search for poses with the learned potential PET-MAD-S 1.6.0 and D3 (121 atoms): 1,090 s on 16 vCPUs (AMD EPYC).", "r²SCAN+rVV10 first steps from several poses in the DFT code, 3 runs (121 atoms): 681 to 1,246 s each on 8 vCPUs (AMD EPYC).", "r²SCAN+rVV10 relaxation, 3 runs (121 atoms): 398 to 616 s each on 8 vCPUs (AMD EPYC).", "run in the DFT code that needed more memory, 2 runs: 558 to 771 s each on 8 vCPUs (AMD EPYC).", "r²SCAN+rVV10 single point (121 atoms): 594 s on 16 vCPUs (AMD EPYC).", "rev-vdW-DF2 relaxation (121 atoms): 334 s on 8 vCPUs (AMD EPYC).", "rev-vdW-DF2 single point (121 atoms): 114 s on 8 vCPUs (AMD EPYC).", "vdW-DF2 relaxation (121 atoms): 433 s on 8 vCPUs (AMD EPYC).", "vdW-DF2 single point (121 atoms): 128 s on 8 vCPUs (AMD EPYC)."]}